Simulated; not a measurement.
{"material": "amorphous SiO₂/largely crystalline HfO₂ with an oxide layer of 75% B and 25% Ti", "family": "dipole layers between amorphous silica and largely crystalline hafnia", "design": {"dopant": "B", "codopant": "Ti", "share": 25}, "added_cations_1e14_per_cm2": {"B": 5.44, "Ti": 1.81}, "method": "Learned potentials made this structure. NEP89 quenched the two films, and PET-MAD relaxed them, and then, with every mass set to 25 u, melted the middle of the stack at 5000 K, held it at 3200 K for 4.5 ps, cooled it to 1400 K in 9 ps and then to 100 K, and relaxed it. r²SCAN at 500 eV (PAW, Γ point, dipole correction) then relaxed it for up to 12 steps, towards 0.12 eV/Å. Atoms tagged 0 stayed where the potentials put them, and those tagged 2 moved as one body. The undoped stacks' and crystalline oxides' values were calculated beforehand in the DFT code, with the same PAW files. A threshold shift is the vacuum step of a blank, which is the same stack with a layer of HfO₂, less this stack's.", "check_against_measurements": "This method missed its check: for six elements, differences between mean shifts were 0.32 V off, where 0.25 was allowed and predicting no change gives 0.44. That supports a large change's direction, and not its size. The other quantities are unchecked. No measured shift was compared for B. Measured with Ti alone, in other stacks: about +0.25 V for 1 nm of its oxide (Maeng et al., Applied Physics Letters 96, 082905, 2010).", "limits": "There is no silicon channel, gate metal or fixed charge, and the layer was put at the interface by hand. The potentials have no explicit long-range electrostatics. PET-MAD's energies favour large dipoles more than r²SCAN's do, so it probably exaggerates differences between layers. The slab's free faces can set its gap. The melt's height is fixed by an assumed volume for each oxide, which the added thickness mostly repeats.", "note": "This is one small glass. Its step scatters from glass to glass by 0.6 to 1.2 V, depending on the layer, so only the mean of many is a prediction. A state's shares are as the DFT code divides it among the atoms, and another division would give other shares.", "zero_of_the_shifts": "The blank only adds HfO₂ to HfO₂, which should shift nothing, yet its vacuum step lies 0.26 ± 0.05 V from that of the stack with no layer, for an unknown cause. So the zero of these shifts is unsure by about that much, and those from the blank were mostly more negative than the measured ones. This layer's mean shift is negative from the blank and positive from the stack with no layer, so the calculation doesn't show which way it moves a threshold.", "threshold_shift_of_all_cells_V": {"mean": -0.088, "standard_error": 0.072, "cells": 128, "mean_from_the_stack_with_no_layer": 0.177}, "r2SCAN": {"vacuum_step_hafnia_less_silica_eV": -1.229, "slab_gap_eV": 3.49, "highest_filled_state_shares": {"Si": 0.01, "O": 0.94, "Hf": 0.05, "B": 0.0, "Ti": 0.0}, "lowest_empty_state_shares": {"Si": 0.0, "O": 0.21, "Hf": 0.04, "B": 0.02, "Ti": 0.73}, "threshold_shift_V": -0.623, "largest_force_left_eV_per_angstrom": 0.239, "dopants": {"B": {"effective_coordination_number": 2.98, "oxygen_bond_angstrom": 1.374, "share_of_its_oxygens_on_Si": 0.33, "share_of_its_oxygens_on_Hf": 0.47}, "Ti": {"effective_coordination_number": 5.07, "oxygen_bond_angstrom": 1.902, "share_of_its_oxygens_on_Si": 0.09, "share_of_its_oxygens_on_Hf": 0.91}}, "Si_O_Si_bridges": 43, "oxygens_on_one_Si": 9, "O_O_bonds": 0}, "structure_from_the_learned_potentials": {"cell_angstrom": [10.5, 10.5, 29.0], "elements": "Si Si Si O O O O O Si O O O O O O O O O Si O Si O O O Si O O O O O Si O Si O O Si Si O Si Si Si O O O Si O O O Si O O Si O Si Si O O O O O O O O Si O O O Si Si O Si Si Hf O O Hf Hf O Hf O O O O O O Hf O Hf O Hf Hf O O Hf Hf O O O O Hf O O Hf O O O O Hf Hf Hf O Hf O O O O O Hf O O O O O Hf O Hf Hf O Hf O O O Hf O Hf O O O O O Hf O O O O O O B O O B O O B O B O O Ti O B O O Ti B", "tags": "101000110010010110110100101010110101100011110110011011010001100101011000122122212221121222221212122211121121112211112121112121221111222221211121111111111111111111111", "positions_angstrom": [[6.013, 8.258, 11.463], [5.356, 6.507, 6.059], [5.468, 1.752, 9.371], [4.18, 5.397, 5.898], [1.628, 4.806, 5.826], [1.114, 8.47, 7.993], [5.248, 1.576, 10.851], [4.234, 5.095, 13.501], [8.049, 5.33, 6.27], [6.78, 2.412, 8.723], [8.2, 5.809, 12.285], [6.089, 2.103, 6.207], [2.906, 4.525, 8.122], [1.343, 2.001, 13.503], [0.042, 10.028, 6.194], [10.318, 0.763, 10.887], [9.841, 3.69, 19.825], [6.75, 5.894, 5.465], [2.799, 5.641, 9.399], [5.778, 9.782, 11.933], [1.043, 8.726, 6.4], [5.613, 8.112, 9.888], [2.514, 9.02, 5.841], [9.442, 9.755, 8.527], [0.597, 1.663, 9.713], [4.476, 9.098, 7.745], [1.931, 10.222, 12.631], [7.927, 3.803, 6.779], [2.78, 0.76, 15.239], [8.487, 1.21, 6.976], [9.67, 4.011, 10.919], [2.048, 1.017, 10.181], [0.017, 8.71, 9.15], [0.144, 4.752, 12.002], [3.513, 2.834, 6.185], [0.09, 2.135, 14.565], [7.882, 2.846, 13.069], [0.571, 7.324, 5.74], [4.574, 1.642, 6.558], [4.758, 7.742, 8.579], [2.564, 0.901, 13.64], [9.122, 2.279, 13.918], [4.062, 1.144, 13.073], [2.559, 6.033, 15.621], [0.358, 5.767, 6.179], [0.216, 3.18, 9.99], [0.942, 9.028, 10.45], [5.62, 6.753, 7.641], [9.351, 6.058, 8.705], [1.346, 5.985, 10.091], [8.964, 4.996, 9.832], [4.083, 9.208, 6.164], [3.757, 5.313, 10.715], [0.821, 6.197, 11.661], [9.804, 0.37, 7.398], [9.578, 7.454, 9.432], [4.896, 7.964, 5.44], [0.142, 5.61, 7.8], [4.504, 1.344, 8.163], [6.706, 1.756, 13.018], [2.217, 6.524, 12.455], [0.369, 1.413, 8.103], [4.37, 0.25, 5.74], [3.8, 6.022, 12.237], [9.456, 5.36, 5.444], [10.038, 7.241, 11.928], [3.315, 7.041, 8.745], [1.24, 10.443, 11.19], [5.583, 0.567, 12.948], [8.207, 6.273, 7.591], [3.06, 4.377, 6.499], [7.349, 2.369, 7.187], [2.865, 7.287, 18.401], [9.854, 5.105, 23.504], [6.357, 7.912, 23.56], [8.201, 10.427, 19.288], [1.107, 9.063, 23.129], [9.856, 10.355, 23.505], [8.104, 3.813, 23.133], [6.284, 3.727, 18.998], [1.106, 7.593, 21.738], [1.104, 5.069, 21.546], [2.854, 5.106, 23.5], [7.921, 1.892, 18.571], [9.989, 1.062, 19.924], [2.856, 1.23, 22.03], [6.237, 0.462, 19.795], [8.107, 9.062, 23.133], [6.352, 2.663, 23.56], [6.354, 1.226, 22.035], [1.105, 3.813, 23.128], [8.103, 2.342, 21.747], [1.036, 2.77, 18.043], [2.856, 6.479, 22.03], [8.168, 4.918, 19.42], [4.614, 10.319, 21.547], [4.454, 5.895, 17.861], [2.856, 7.916, 23.555], [4.611, 5.07, 21.548], [4.606, 3.813, 23.13], [3.166, 3.489, 19.532], [2.897, 6.097, 19.995], [1.168, 9.885, 19.452], [8.106, 7.592, 21.744], [9.556, 6.34, 19.687], [7.347, 4.257, 13.799], [8.104, 5.066, 21.55], [2.618, 1.667, 16.979], [9.59, 7.776, 17.951], [6.161, 7.317, 17.853], [4.608, 7.594, 21.742], [9.853, 1.227, 22.033], [2.87, 8.793, 19.816], [8.004, 6.169, 17.518], [6.384, 6.282, 19.748], [5.676, 6.554, 15.866], [8.105, 10.317, 21.55], [6.204, 2.139, 17.48], [6.355, 5.103, 23.507], [9.781, 9.085, 19.515], [6.7, 0.37, 16.52], [4.639, 8.574, 18.11], [1.104, 10.318, 21.546], [4.354, 4.912, 15.502], [9.858, 7.915, 23.556], [4.336, 10.288, 19.411], [4.609, 9.063, 23.131], [1.103, 2.342, 21.739], [1.385, 4.29, 19.567], [2.784, 0.867, 20.005], [7.599, 8.646, 18.415], [8.87, 4.038, 17.515], [6.357, 6.477, 22.034], [4.606, 2.344, 21.741], [9.855, 6.478, 22.032], [6.356, 10.353, 23.509], [2.857, 10.356, 23.499], [7.653, 7.985, 11.626], [2.853, 2.665, 23.554], [0.008, 0.71, 15.391], [4.665, 4.738, 19.503], [4.408, 1.289, 17.87], [9.856, 2.665, 23.558], [1.59, 5.467, 18.009], [5.636, 3.475, 16.177], [6.75, 8.551, 15.769], [1.085, 8.061, 18.148], [7.592, 5.558, 13.467], [2.929, 3.64, 16.262], [7.364, 6.72, 14.223], [9.957, 10.426, 16.397], [1.82, 0.085, 17.754], [9.744, 9.084, 16.395], [6.443, 9.966, 15.544], [9.579, 0.584, 17.547], [9.019, 5.287, 16.996], [4.96, 7.218, 12.203], [5.861, 10.246, 14.367], [1.39, 4.858, 16.249], [8.485, 3.152, 11.589], [6.588, 7.295, 15.163], [0.404, 3.46, 15.43], [10.071, 5.928, 16.472], [9.764, 2.333, 18.478], [8.648, 7.073, 11.927]]}, "structure_after_r2SCAN": {"cell_angstrom": [10.5, 10.5, 29.0], "elements": "Si Si Si O O O O O Si O O O O O O O O O Si O Si O O O Si O O O O O Si O Si O O Si Si O Si Si Si O O O Si O O O Si O O Si O Si Si O O O O O O O O Si O O O Si Si O Si Si Hf O O Hf Hf O Hf O O O O O O Hf O Hf O Hf Hf O O Hf Hf O O O O Hf O O Hf O O O O Hf Hf Hf O Hf O O O O O Hf O O O O O Hf O Hf Hf O Hf O O O Hf O Hf O O O O O Hf O O O O O O B O O B O O B O B O O Ti O B O O Ti B", "tags": "101000110010010110110100101010110101100011110110011011010001100101011000122122212221121222221212122211121121112211112121112121221111222221211121111111111111111111111", "positions_angstrom": [[6.005, 8.143, 11.473], [5.356, 6.507, 6.059], [5.518, 1.637, 9.348], [4.18, 5.397, 5.898], [1.628, 4.806, 5.826], [1.114, 8.47, 7.993], [5.337, 1.214, 10.78], [4.109, 4.92, 13.411], [8.049, 5.33, 6.27], [6.78, 2.412, 8.723], [8.224, 5.689, 12.18], [6.089, 2.103, 6.207], [2.906, 4.525, 8.122], [1.237, 1.806, 13.33], [0.042, 10.028, 6.194], [10.359, 0.721, 10.851], [9.61, 3.223, 19.52], [6.75, 5.894, 5.465], [2.786, 5.636, 9.38], [5.741, 9.612, 12.042], [1.043, 8.726, 6.4], [5.601, 8.079, 9.896], [2.514, 9.02, 5.841], [9.442, 9.755, 8.527], [0.648, 1.637, 9.705], [4.476, 9.098, 7.745], [1.976, 10.069, 12.55], [7.927, 3.803, 6.779], [2.697, 0.641, 15.113], [8.487, 1.21, 6.976], [9.731, 3.978, 10.886], [2.09, 0.947, 10.136], [0.017, 8.71, 9.15], [0.182, 4.718, 11.994], [3.513, 2.834, 6.185], [-0.028, 1.753, 14.383], [7.872, 2.704, 12.922], [0.571, 7.324, 5.74], [4.574, 1.642, 6.558], [4.758, 7.742, 8.579], [2.528, 0.795, 13.53], [9.012, 1.966, 13.757], [3.975, 1.16, 12.908], [2.412, 5.864, 15.667], [0.358, 5.767, 6.179], [0.323, 3.164, 9.993], [0.948, 8.966, 10.439], [5.62, 6.753, 7.641], [9.351, 6.058, 8.705], [1.336, 5.985, 10.072], [9.012, 4.949, 9.796], [4.083, 9.208, 6.164], [3.736, 5.247, 10.671], [0.826, 6.18, 11.642], [9.804, 0.37, 7.398], [9.565, 7.456, 9.425], [4.896, 7.964, 5.44], [0.142, 5.61, 7.8], [4.504, 1.344, 8.163], [6.622, 1.733, 12.806], [2.223, 6.505, 12.423], [0.369, 1.413, 8.103], [4.37, 0.25, 5.74], [3.773, 5.927, 12.195], [9.456, 5.36, 5.444], [10.027, 7.188, 11.917], [3.315, 7.041, 8.745], [1.272, 10.381, 11.143], [5.494, 0.554, 12.799], [8.207, 6.273, 7.591], [3.06, 4.377, 6.499], [7.349, 2.369, 7.187], [2.6, 6.782, 17.955], [9.606, 4.576, 23.153], [6.109, 7.383, 23.209], [7.941, 9.962, 18.862], [0.859, 8.534, 22.778], [9.608, 9.826, 23.154], [7.856, 3.284, 22.782], [6.061, 3.267, 18.747], [0.858, 7.064, 21.387], [0.856, 4.54, 21.195], [2.606, 4.577, 23.149], [7.698, 1.492, 18.371], [9.748, 0.565, 19.57], [2.608, 0.701, 21.679], [6.02, -0.061, 19.491], [7.859, 8.533, 22.782], [6.104, 2.134, 23.21], [6.106, 0.697, 21.684], [0.857, 3.284, 22.777], [7.855, 1.813, 21.396], [0.796, 2.288, 17.843], [2.608, 5.95, 21.679], [7.961, 4.415, 19.096], [4.366, 9.79, 21.196], [4.268, 5.381, 17.509], [2.608, 7.387, 23.204], [4.363, 4.541, 21.197], [4.358, 3.284, 22.779], [2.96, 2.968, 18.944], [2.67, 5.57, 19.606], [0.946, 9.41, 19.059], [7.858, 7.063, 21.393], [9.304, 5.869, 19.36], [7.406, 4.1, 13.699], [7.856, 4.537, 21.199], [2.462, 1.389, 16.933], [9.353, 7.309, 17.577], [5.952, 6.822, 17.624], [4.36, 7.065, 21.391], [9.605, 0.698, 21.682], [2.615, 8.29, 19.411], [7.759, 5.674, 17.201], [6.125, 5.795, 19.451], [5.533, 6.303, 15.605], [7.857, 9.788, 21.199], [6.012, 1.753, 17.237], [6.107, 4.574, 23.156], [9.533, 8.644, 19.1], [6.681, -0.053, 16.506], [4.428, 8.069, 17.809], [0.856, 9.79, 21.195], [4.197, 4.617, 15.4], [9.61, 7.386, 23.205], [4.124, 9.769, 19.068], [4.361, 8.534, 22.78], [0.855, 1.813, 21.388], [1.141, 3.779, 19.254], [2.56, 0.375, 19.642], [7.373, 8.152, 18.033], [8.643, 3.562, 17.176], [6.109, 5.948, 21.683], [4.358, 1.815, 21.39], [9.607, 5.949, 21.681], [6.108, 9.824, 23.158], [2.609, 9.827, 23.148], [7.642, 7.882, 11.606], [2.605, 2.136, 23.203], [-0.132, 0.24, 15.024], [4.411, 4.253, 19.174], [4.28, 0.827, 17.624], [9.608, 2.136, 23.206], [1.19, 4.999, 17.738], [5.435, 3.129, 15.972], [6.472, 8.4, 15.292], [0.839, 7.602, 17.774], [7.62, 5.398, 13.356], [2.693, 3.368, 16.009], [7.348, 6.52, 14.109], [9.779, 9.993, 16.035], [1.597, -0.306, 17.39], [9.528, 8.657, 16.064], [6.292, 9.793, 15.36], [9.345, 0.206, 17.143], [8.762, 4.814, 16.648], [4.978, 7.064, 12.192], [5.703, 10.483, 14.364], [1.171, 4.552, 15.965], [8.551, 3.066, 11.49], [6.42, 7.096, 14.905], [0.229, 3.012, 15.353], [9.79, 5.479, 16.086], [9.519, 1.843, 18.163], [8.645, 6.982, 11.892]]}, "run_times": ["melt and quench of 2 cells with the learned potential PET-MAD, 64 runs (165 atoms): 2,406 to 5,073 s each on 4 vCPUs (AMD EPYC, Intel Xeon).", "r²SCAN relaxation, 128 runs (165 atoms): 118 to 1,093 s each on 16 vCPUs (AMD EPYC, Intel Xeon).", "HSE06 single point, 4 runs (165 atoms): 463 to 652 s each on 16 vCPUs (AMD EPYC, Intel Xeon)."]}